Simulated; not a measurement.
{"formula": "Sc5MgAu6", "space_group": "Immm", "property": "plasma frequency and Fermi velocity", "method": {"name": "r²SCAN", "program": "The DFT code and BoltzTraP2 26.3.1", "known_error": "In our tests on 28 metals, its plasma frequencies missed the measured ones by 13% in the median and were mostly too high, most of all in the magnets Fe and FeSn, at 1.7 and 2.6 times the measured."}, "notes": ["BoltzTraP2 interpolated the bands from 8410 irreducible k-points. The sums over the Fermi surface are at 300 K, without spin–orbit coupling. The plasma frequency is Drude's, unscreened. All electrons are taken to have one mean free path λ, which isn't calculated. Correlations that make electrons heavier are left out."], "values": {"plasma_frequency_eV": 4.65, "rms_fermi_velocity_1e5_m_per_s": 5.36, "resistivity_times_mean_free_path_1e-16_ohm_m2": 12.8, "lowest_plasma_frequency_eV": 3.96, "highest_plasma_frequency_eV": 5.23, "resistivity_times_mean_free_path_along_best_axis_1e-16_ohm_m2": 10.2, "resistivity_times_mean_free_path_along_worst_axis_1e-16_ohm_m2": 17.7}, "structure": {"cell": {"a": 4.747, "b": 6.784, "c": 14.259}, "sites": [["Sc", "2a", 0, 0, 0], ["Sc", "4i", 0, 0, 0.3388], ["Sc", "4j", 0.5, 0, 0.168], ["Mg", "2d", 0.5, 0, 0.5], ["Au", "4h", 0, 0.259, 0.5], ["Au", "8l", 0, 0.2413, 0.1721]], "relaxed_in": "r²SCAN", "starting_structure": "a calculated one from the Alexandria database"}, "ground_state": {"method": "r²SCAN", "program": "dft", "energy_above_hull_meV_per_atom": 7, "magnetic_order": "none"}, "notes_on_the_results": {"notes": ["The plasma frequency is 5.23 eV along b, 4.67 along a and 3.96 along c, with a root mean square of 4.65. On their own k-mesh, these sums have 0.55 states per eV and atom at the Fermi level.", "The resistivity times λ is 10.2 × 10⁻¹⁶ Ω m² along b, 12.5 along a and 17.7 along c, with a harmonic mean of 12.8."]}, "run_times": {"this_property": ["r²SCAN single point with band energies, 20 runs (12 atoms, 192 k-points): from 9 s (bands at 65 k-points) to 49 s (bands at 1,051 k-points) on 16 vCPUs (AMD EPYC), summing to 11 min.", "BoltzTraP2, band interpolation and Boltzmann transport, 5 runs (12 atoms, 7 bands): from 4 s (65 irreducible k-points) to 46 s (2,800 irreducible k-points) on 4 vCPUs (AMD EPYC), summing to 71 s.", "BoltzTraP2, band interpolation and Boltzmann transport (12 atoms, 7 bands, 8,410 irreducible k-points): 3.8 min on 32 vCPUs (AMD EPYC).", "Together these used 5.1 vCPU-hours."]}}